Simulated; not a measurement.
{"formula": "Sr2AlZrS5", "space_group": "Cmc2_1", "property": "magnetic ground state among collinear orders", "method": {"name": "r²SCAN", "program": "dft", "known_error": "On metals with no moment on V to Ni or in an f shell in our tests, it told rightly whether a magnet has a net moment or is an antiferromagnet in 4 of 7, gave moments to 7 of 18 that have no magnetic order, and made weak magnets' moments several times too large."}, "notes": ["The moments are spins alone, and a site's is that within a sphere whose radius is about 0.4 of its atom's shortest bond.", "The polarisation is averaged over about 0.1 eV."], "caution": "Some of these results are doubtful; see the notes after them.", "values": {"magnetic_order": "ferromagnetic", "kind_of_order_is_decided_in_this_method": false, "net_moment_μB_per_formula_unit": 0.4, "magnetisation_T": 0.023, "site_moments_μB": {"Zr": 0.18}, "spin_polarisation_at_fermi_level_percent": 63, "list_of_orders": [{"order": "spins opposed in half of the Zr–Zr pairs at 6.68 Å and none at 8.84 Å", "energy_meV_per_magnetic_atom": -0.2}, {"order": "spins opposed in half of the Zr–Zr pairs at 6.68 Å and all at 8.84 Å", "energy_meV_per_magnetic_atom": -0.1}, {"order": "parallel spins", "energy_meV_per_magnetic_atom": 0}, {"order": "spins opposed in none of the Zr–Zr pairs at 6.68 Å and all at 8.84 Å", "energy_meV_per_magnetic_atom": 0.5}]}, "structure": {"cell": {"a": 3.826, "b": 17.259, "c": 12.468}, "sites": [["Sr", "4a", 0, 0.1181, 0], ["Sr", "4a", 0, 0.1332, 0.3639], ["Al", "4a", 0, 0.4417, 0.2536], ["Zr", "4a", 0, 0.2079, 0.6559], ["S", "4a", 0, 0.0467, 0.6521], ["S", "4a", 0, 0.2937, 0.0162], ["S", "4a", 0, 0.3143, 0.3062], ["S", "4a", 0, 0.352, 0.6779], ["S", "4a", 0, 0.4981, 0.9081]], "relaxed_in": "r²SCAN", "starting_structure": "a calculated one from the Alexandria database"}, "ground_state": {"method": "r²SCAN", "program": "dft", "energy_above_hull_meV_per_atom": 65}, "notes_on_the_results": {"notes": ["By their coarse meshes of k-points, the list's energies can be several meV off.", "The magnetic order is undecided, since the lowest states are too close to rank with confidence. One of them has opposed spins and no net moment, and the values are for another. DFT often gives a metal weak moments that the real one lacks, so this one's may not be real.", "This is the lowest state found from eight collinear starts. The list's distances and energies, per Zr, are from rougher runs with fewer k-points, on the structure relaxed from parallel spins. With the full k-points, and relaxed only where that promised a gain, the best other state lies 0.3 meV per Zr higher. The list leaves out the state without moments, which lies at +15.8."]}}